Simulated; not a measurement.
{"formula": "PbCl2", "space_group": "Pnma", "property": "an insulator's gap by GW with its levels iterated, and r²SCAN's screening held", "method": {"name": "evGW₀, starting from the crystal as relaxed in r²SCAN+rVV10", "program": "VASP 6.6.1; our DFT code", "as_run": ["evGW₀, by VASP on top of our DFT code's G₀W₀, on the structure that r²SCAN+rVV10 relaxed in our DFT code, without spin–orbit coupling or phonons. The levels in G are iterated, while the orbitals and the screening stay r²SCAN's."], "by_quantity": ["band gap, least direct gap: evGW₀"], "in_general": "The quasiparticle levels are put back into the Green's function until they reproduce themselves, while the orbitals and the screening stay r²SCAN's. That suits s and p semiconductors, and fails where r²SCAN's bands are poor. Spin–orbit coupling and phonons are left out. On nine simple solids it missed measured gaps, with phonons' effect removed, by 0.1 eV on average and 0.4 at worst. Our DFT code calculates the first step and VASP the further cycles. Our own scripts extrapolate the first step in plane waves and k-points, add the cycles' change, and interpolate onto denser bands."}, "notes": ["evGW₀, by VASP on top of our DFT code's G₀W₀, on the structure that r²SCAN+rVV10 relaxed in our DFT code, without spin–orbit coupling or phonons. The levels in G are iterated, while the orbitals and the screening stay r²SCAN's.", "Spin–orbit coupling on Pb can narrow the gap by tenths of an eV or more where its p or d states form a band edge, above all a degenerate one."], "structure": {"cell": {"a": 7.565, "b": 4.52, "c": 9.05}, "sites": [["Pb", "4c", 0.2382, 0.25, 0.0966], ["Cl", "4c", 0.0208, 0.25, 0.8382], ["Cl", "4c", 0.1422, 0.25, 0.4247]], "relaxed_in": "r²SCAN+rVV10", "starting_structure": "a measured one from the Crystallography Open Database"}, "values": {"band_gap_by_evGW₀_in_eV": 5.82, "least_direct_gap_by_evGW₀_in_eV": 5.94}, "notes_on_the_results": {"notes": ["Band gap by evGW₀: 5.82 eV, indirect, from the zone-boundary point k = (0, 0.5, 0) to a point near k = (0.36, 0.26, 0.02). The least direct gap is 5.94 eV, at a point near k = (0.33, 0.31, 0). Here k is in the reciprocal axes of the conventional cell.", "Between the two edge states r²SCAN gives a gap of 4.30 eV, one step of GW from it gives 5.64 and evGW₀ gives 5.82.", "One step keeps only the share Z of the correction, 0.78 at the top and 0.82 at the bottom, and iterating the levels restores part of the rest.", "Convergence: the first step is our DFT code's, extrapolated in its k-mesh and basis, with a remainder that is fitted to higher cutoffs in small cells. What the cycles add to it is VASP's, on 4 k-points with the screening cut off at 100 eV. The numerical error is about ±0.10 eV, its largest part from the first step's extrapolations."], "on_the_method": {"caveats": ["The numerical error is about ±0.10 eV, its largest part from the first step's extrapolations."], "uncertainty_of_the_calculation": {"band gap": "0.1 eV"}}}, "run_times": {"this_calculation": ["Our DFT code, G₀W₀@r²SCAN quasiparticle energies with their ground state, 4 runs (12 atoms): from 41 s (2 k-points, 759 bands, 100 eV screening cutoff) to 5.5 min (12 k-points, 759 bands, 100 eV screening cutoff) on 4 vCPUs (AMD EPYC), summing to 12 min.", "Our DFT code, G₀W₀@r²SCAN quasiparticle energies with their ground state, 2 runs (12 atoms): 2.4 min (18 k-points, 759 bands, 100 eV screening cutoff) and 11 min (2 k-points, 3,018 bands, 260 eV screening cutoff) on 16 vCPUs.", "Our DFT code, r²SCAN+rVV10 single point with band energies, 2 runs (12 atoms, 45 k-points): 11 s (bands at 8 k-points) and 12 s (bands at 1 k-point) on 4 vCPUs (AMD EPYC)."]}}